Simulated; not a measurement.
{"formula": "Nb3Al", "space_group": "Pm-3n", "property": "sound speeds, the Debye temperature, and rough estimates of the thermal conductivity", "method": {"name": "Christoffel's equation for sound, starting from the crystal as relaxed in r²SCAN+D4", "program": "dft", "run_in": "r²SCAN+D4", "by_quantity": ["Debye temperature, longitudinal speed of sound, transverse speed of sound: r²SCAN+D4, from the elastic constants"], "in_general": "The elastic constants, from strained cells in the ground state's own method, give the speeds and the Debye temperature. Cahill's model gives the conductivity of a glass, and Slack's formula a rough one for the crystal, with no scattering calculated and the anharmonicity guessed from Poisson's ratio. In our test on 51 measured crystals, with r²SCAN's elastic constants, Slack's was typically off by a factor of 2.6, either way. The ground state's own program gives the stresses. Our own scripts fit the elastic constants to them, and apply the published formulas."}, "structure": {"cell": {"a": 5.174}, "sites": [["Nb", "6c", 0.25, 0, 0.5], ["Al", "2a", 0, 0, 0]], "relaxed_in": "r²SCAN+D4", "starting_structure": "a calculated one from the Materials Project"}, "values": {"longitudinal_sound_speed_of_a_polycrystal_in_km/s": 5.41, "shear_sound_speed_of_a_polycrystal_in_km/s": 2.14, "Debye_mean_of_the_sound_speeds_in_km/s": 2.33, "highest_sound_speed_in_any_direction_in_km/s": 6.01, "lowest_sound_speed_in_any_direction_in_km/s": 1.62, "acoustic_impedance_of_a_polycrystal_in_MRayl": 39.6, "Debye_temperature_from_the_elastic_constants_in_K": 268, "least_lattice_thermal_conductivity_at_300_K_by_Cahill's_model_in_W/(m_K)": 0.72, "lattice_thermal_conductivity_at_300_K_by_Slack's_formula_in_W/(m_K)": null}, "notes_on_the_results": {"notes": ["Sound, from the elastic constants by the DFT code's r²SCAN+D4: in a polycrystal 5.41 km/s lengthwise and 2.14 in shear, from a bulk modulus of 170 GPa, a shear modulus of 33.5 GPa and a density of 7.33 g/cm³. Its acoustic impedance is 39.6 MRayl.", "The three waves' speeds in km/s are 6.01, 1.62 and 1.62 along a. Over all directions they range from 1.62 to 6.01.", "Debye temperature: 268 K, from a mean speed of 2.33 km/s, which is over the single crystal's directions and weights the slowest waves most.", "Cahill's model gives 0.72 W/(m K) at 300 K for the conductivity that its lattice would have as a glass, which is roughly the least that it could have.", "In r²SCAN+D4 it is a metal, whose electrons carry and scatter heat, so Slack's estimate is left out.", "A scan of these strained cells with the program dftd4 found no sharp step in D4."]}, "run_times": {"this_calculation": ["r²SCAN+D4 relaxation in a fixed cell for the elastic constants, 3 runs (8 atoms, 13×13×13 k-mesh): from 7 s (1 step) to 2.0 min (5 steps) on 16 vCPUs (Intel Xeon), summing to 3.7 min.", "dftd4, D4 dispersion coefficients under strain (8 atoms): 1 s on 4 vCPUs (AMD EPYC).", "Together these used 59 vCPU-minutes."]}}